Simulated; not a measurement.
{"formula": "CaZnAs", "space_group": "C2/m", "property": "band gap", "method": {"name": "HSE06, without phonons or spin–orbit coupling, but for the values that name the coupling", "program": "dft"}, "notes": ["Coordinates of k are in the reciprocal axes of the conventional cell."], "values": {"band_gap_eV": 0.78, "gap_type": "indirect", "valence_top_at": "zone-boundary point k = (1, 0, 0)", "conduction_bottom_at": "zone-boundary point k = (0, 0, 0.5)", "least_direct_gap_eV": 1.2, "least_direct_gap_at": "zone-boundary point k = (1, 0, 0)", "band_gap_with_spin_orbit_eV": 0.77}, "structure": {"cell": {"a": 10.035, "b": 4.213, "c": 6.537, "beta": 100.32}, "sites": [["Ca", "4i", 0.1211, 0, 0.2845], ["Zn", "4i", 0.3887, 0, 0.0662], ["As", "4i", 0.1743, 0, 0.7484]], "relaxed_in": "r²SCAN", "starting_structure": "a calculated one from the Open Quantum Materials Database"}, "ground_state": {"method": "r²SCAN", "program": "dft", "energy_above_hull_meV_per_atom": 80, "band_gap_eV": 0.63, "magnetic_order": "none"}, "notes_on_the_results": {"notes": ["The gap with spin–orbit coupling is HSE06's, less the 0.01 eV that the coupling takes from the gap in r²SCAN on this structure."], "on_the_method": {"known_error": "In our tests on 27 semiconductors to which it gave under 1 eV, HSE06 missed the measured gap by 0.2 eV on average."}}, "run_times": {"this_property": ["HSE06 single point with band energies (6 atoms, 108 k-points, bands at 5 k-points): 14 s on 16 vCPUs (AMD EPYC).", "r²SCAN+SOC single point with band energies (6 atoms, 108 k-points, with a search for the band edges over many further k-points): 12 s on 16 vCPUs (AMD EPYC).", "Together these used 6.9 vCPU-minutes.", "Of these, the runs added for a study of the band edges with spin–orbit coupling (methods run: r²SCAN+SOC) used 3.2 vCPU-minutes.", "A calculation may also rest on runs that weren't added for it."]}}